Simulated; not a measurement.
{"formula": "C18H12Br2S4", "space_group": "P2_1/c", "property": "relaxed structure and formation energy", "method": {"name": "r²SCAN+rVV10", "program": "dft", "known_error": "On molecular and organic crystals with hydrogen in our tests, none with a Hubbard U, it put 14 formation energies 0.1 eV per atom below their measured enthalpies, and made volumes 5% too small, on average. Its competing phases and elements may have used any of our builds. Put on one zero, their energies agreed within 0.13 meV per atom in nine of ten, but about one magnetic run in fifty ended in another state."}, "notes": ["The hull is built from a list of measured and predicted phases of these elements, in the same method. Most of those were relaxed by a learned potential and then loosely by DFT, which in a few left the potential's cell as it was.", "The formation energy leaves out zero-point energy, which matters with so much hydrogen.", "The cohesive energy is relative to free atoms, and not to free molecules.", "An organic compound can lie far above the hull and still keep, since its bonds change only over high barriers.", "The groups are judged by their atoms' distances, and leave out bonds to metals.", "A label such as C1 counts that element's sites, in the structure's order.", "The formation energy is relative to graphite, H₂ molecules, orthorhombic S₈ and solid Br₂.", "Our list of phases has no other structure of this formula, so none was compared."], "caution": "Some of these results are doubtful; see the notes after them.", "values": {"formation_energy_eV_per_atom": 0.07, "energy_above_hull_meV_per_atom": 194, "cohesive_energy_eV_per_atom": 4.99, "band_gap_eV": 1.72, "gap_is_direct": false, "least_direct_gap_eV": 1.96, "density_g_per_cm3": 1.92, "volume_Å3_per_atom": 12.42, "magnetic_order": "none", "covalent_groups_of_non_metals_per_formula_unit": {"C18H12Br2S4": 1}, "dimensions_of_bonding": 0, "is_polar": false, "nearest_neighbours_Å": {"C–H": 1.08, "C–C": 1.36, "C–S": 1.71, "C–Br": 1.87}, "neighbours": {"C1, C4 and C9": "2 C at 1.38 to 1.43 Å (128 to 131° apart) and 1 S at 1.73 to 1.74 Å", "C2, C3 and C5": "1 H at 1.08 Å and 2 C at 1.36 to 1.42 Å (C–C–C 113 to 114°)", "C6": "3 H (2 at 1.09 and 1 at 1.10 Å) and 1 C at 1.49 Å", "C7": "1 C at 1.36 Å, 1 S at 1.71 Å and 1 Br at 1.87 Å", "C8": "3 C (1 at 1.39, 1 at 1.42 and 1 at 1.49 Å)", "H1, H2, H3, H4, H5 and H6": "1 C at 1.08 to 1.10 Å", "S1 and S2": "2 C at 1.71 to 1.74 Å (91 to 93° apart)", "Br": "1 C at 1.87 Å"}, "lowest_mixture_of_other_formulas": [{"formula": "C", "share_of_atoms": 0.458}, {"formula": "H3SBr", "space_group": "R3m", "share_of_atoms": 0.278, "formation_energy_eV_per_atom": -0.253, "structure_is_from": "OQMD"}, {"formula": "CH4", "space_group": "I-43m", "share_of_atoms": 0.208, "formation_energy_eV_per_atom": -0.258, "structure_is_from": "the Materials Project"}, {"formula": "S", "share_of_atoms": 0.056}], "energy_above_that_mixture_meV_per_atom": 194}, "structure": {"cell": {"a": 7.017, "b": 10.275, "c": 13.036, "beta": 107.88}, "sites": [["C", "4e", 0.0381, 0.0548, 0.4785], ["C", "4e", 0.0614, 0.2401, 0.3803], ["C", "4e", 0.0632, 0.6432, 0.099], ["C", "4e", 0.2603, 0.2278, 0.4415], ["C", "4e", 0.2654, 0.5905, 0.5294], ["C", "4e", 0.3083, 0.7415, 0.3832], ["C", "4e", 0.3618, 0.544, 0.6299], ["C", "4e", 0.3848, 0.6773, 0.4909], ["C", "4e", 0.4263, 0.194, 0.936], ["H", "4e", 0.0083, 0.1807, 0.8239], ["H", "4e", 0.1134, 0.5655, 0.4835], ["H", "4e", 0.1771, 0.6894, 0.3335], ["H", "4e", 0.2235, 0.6391, 0.138], ["H", "4e", 0.2639, 0.6575, 0.8903], ["H", "4e", 0.4207, 0.743, 0.3407], ["S", "4e", 0.2905, 0.0931, 0.5253], ["S", "4e", 0.3994, 0.1035, 0.8196], ["Br", "4e", 0.2588, 0.0675, 0.2136]], "relaxed_in": "r²SCAN+rVV10", "before_relaxation": {"source": "a measured one from the Crystallography Open Database", "space_group": "P2_1/c", "cell": {"a": 6.99, "b": 10.659, "c": 13.335, "beta": 108.12}, "sites": [["C", "4e", 0.0379, 0.0532, 0.4783], ["C", "4e", 0.0618, 0.2296, 0.3829], ["C", "4e", 0.0632, 0.6364, 0.0971], ["C", "4e", 0.2571, 0.2214, 0.442], ["C", "4e", 0.2763, 0.5941, 0.5321], ["C", "4e", 0.3057, 0.743, 0.3876], ["C", "4e", 0.3753, 0.5513, 0.6286], ["C", "4e", 0.3902, 0.6818, 0.4938], ["C", "4e", 0.4223, 0.2009, 0.9362], ["H", "4e", 0.0139, 0.2077, 0.8329], ["H", "4e", 0.1465, 0.5692, 0.4941], ["H", "4e", 0.1902, 0.6968, 0.3462], ["H", "4e", 0.2009, 0.6319, 0.1318], ["H", "4e", 0.2669, 0.6724, 0.8966], ["H", "4e", 0.4061, 0.7436, 0.3522], ["S", "4e", 0.2888, 0.0924, 0.5245], ["S", "4e", 0.3892, 0.1128, 0.8225], ["Br", "4e", 0.2791, 0.0602, 0.2108]]}}, "measured": ["Measured at 291 K: a = 6.990 Å, b = 10.659 Å, c = 13.335 Å and β = 108.12° (Journal of Organic Chemistry, 2011; COD 4026347). The relaxed volume is 5.3% smaller. In the measured cell, the relaxed fractional coordinates put every atom but H within 0.18 Å of its measured place, and every H within 0.31 Å. A measured place of H is often rough, above all where it was found with X-rays, which hardly see H and put it too near the atom that it is bonded to."], "notes_on_the_results": {"notes": ["DFT reaches this structure both by itself and after a learned potential has taken the relaxation's first steps. No distortion of lower symmetry was looked for, except any that an order of spins or orbitals brings, so the crystal may be unstable against one.", "Its volume ends 5% smaller than in the measured structure from which it began. The calculation leaves out thermal and zero-point expansion.", "The strongest bonds, judged by their lengths, form separate C₁₈H₁₂S₄Br₂ groups, and the shortest contact between those is H–H at 2.22 Å. Between atoms other than H it is C–C at 3.33 Å.", "No moments survive from a start with parallel spins.", "The band gap is indirect, from Γ to the zone-boundary point k = (0.5, 0, 0). The least direct gap lies at a point near k = (0.33, 0.22, 0). Here k is in the reciprocal axes of the conventional cell.", "In our tests on crystals of molecules, so narrow a gap in r²SCAN+rVV10 was typically 25 to 40% narrower than HSE06's, which may itself be too narrow."]}, "run_times": {"relaxation_and_ground_state": ["The learned potential PET-MAD, first guess at the structure, which DFT may not use (72 atoms): 21 s on 4 vCPUs (Intel Xeon).", "r²SCAN+rVV10 single point, 2 runs (72 atoms, 12 k-points, spin-polarised): 13 to 30 s each on 16 vCPUs.", "r²SCAN+rVV10 relaxation, 4 runs (72 atoms): from 10 s (12 k-points, 4 steps) to 87 s (12 k-points, 13 steps) on 16 vCPUs, summing to 2.4 min.", "r²SCAN+rVV10 single point with band energies, 2 runs (72 atoms, 16 k-points): 44 s (bands at 31 k-points) and 73 s (bands at 59 k-points) on 16 vCPUs (Intel Xeon).", "Together these used 82 vCPU-minutes."]}}